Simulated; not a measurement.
{"formula": "MgIn2S4", "space_group": "Imma", "property": "the thermal expansion, the Grüneisen parameter, and the volume and bulk modulus when warm", "method": {"name": "quasi-harmonic phonons, starting from the crystal as relaxed in r²SCAN", "program": "The DFT code; the learned potential PET-OMAD; the learned potential PET-MAD; the learned potential PET-OMat", "settings": {"functional": "r2SCAN", "axes": false}, "run_in": "r²SCAN", "by_quantity": ["bulk modulus: r²SCAN, Reuss's bound at 300 K", "Grüneisen parameter: r²SCAN, quasi-harmonic to first order, at 300 K", "heat capacity: r²SCAN, quasi-harmonic to first order, at constant pressure, with the electrons' part, if any, at 300 K", "linear thermal expansion: r²SCAN, quasi-harmonic to first order, at 300 K; a mean over directions", "mean linear thermal expansion: r²SCAN, quasi-harmonic to first order; a mean over directions"], "in_general": "Phonons at a few wavevectors are calculated with the crystal pulled and pushed, after relaxing it in the chosen functional. Grüneisen's relation gives the expansion, at the volume of 0 K. Further anharmonicity and magnetic disorder are left out. For 50 simple crystals at 300 K, PBEsol and r²SCAN were typically 5–10% off measurement, and one time in ten a quarter off (Adachi, 2009; Corruccini and Gniewek, 1961; others). The DFT code gives the forces and stresses. Our own scripts take the compliance and the phonons by finite differences, and sum over the modes. Learned potentials, on structures that they relaxed, usually guide the choice of wavevectors and swelling.", "caveats": ["Learned potentials only chose its wavevectors and screened its stability.", "This first-order formula was chosen here over the full quasi-harmonic one because it matched measured expansions better, and this crystal may have been among those compared.", "The real crystal is a cubic spinel that is mostly inverse, with Mg and In mixed on the octahedral sites. This is an ordered model of the wholly inverse one, in Imma, whose a and b axes lie at 45° to the cube's."]}, "caution": "Some of these results are doubtful; see the notes after them.", "values": {"mean_linear_thermal_expansion_at_300_K_by_r²SCAN_in_10⁻⁶/K": 8.6, "mean_linear_thermal_expansion_from_300_to_1000_K_by_r²SCAN_in_10⁻⁶/K": 9.4, "mean_Grüneisen_parameter_at_300_K_by_r²SCAN": 1.11, "thermal_pressure_coefficient_at_300_K_by_r²SCAN_in_MPa/K": 1.88, "Reuss_bulk_modulus_at_300_K_by_r²SCAN_in_GPa": "71.8 (and 74.5 at 0 K without vibrations)", "heat_capacity_at_constant_pressure_at_300_K_by_r²SCAN_in_J/(K·mol_of_atoms)": 22.9, "volume_at_300_K_with_vibrations_by_r²SCAN_in_Å³_per_atom": "22.47 (and 22.25 without them)", "mean_linear_thermal_expansion_at_300_K_in_the_full_quasi-harmonic_approximation_by_r²SCAN_in_10⁻⁶/K": 8.9, "share_of_the_positive_part_of_the_expansion_at_300_K_that_modes_with_a_negative_Grüneisen_parameter_cancel_by_r²SCAN_in_%": 3}, "structure": {"cell": {"a": 7.662, "b": 7.579, "c": 10.729}, "sites": [["Mg", "4a", 0, 0, 0], ["In", "4c", 0.25, 0.25, 0.25], ["In", "4e", 0, 0.25, 0.6152], ["S", "8h", 0, 0.0121, 0.2417], ["S", "8i", 0.2283, 0.25, 0.0083]], "relaxed_in": "r²SCAN", "starting_structure": "a guess, made by putting its elements into the structure of NiFe2O4 from the Materials Project"}, "notes_on_the_results": {"notes": ["Thermal expansion, quasi-harmonic to first order, in the DFT code with r²SCAN. The phonons are frozen waves at 2 special wavevectors, in supercells of up to 28 atoms, with the crystal pulled and pushed by up to 0.8%. The wavevectors were chosen by the learned potentials PET-OMAD and PET-MAD, which give 8.3 and 8.1 × 10⁻⁶/K for the mean coefficient, on structures that the potentials relaxed and DFT didn't. In our tests such a set typically missed a denser one's mean coefficient by 1%, and one time in ten by 4%.", "At 300 K the mean linear coefficient is 8.6 × 10⁻⁶/K. The mean coefficient is 3.8 at 100 K, 7.4 at 200 K, 9.0 at 400 K, 9.3 at 500 K, 9.5 at 700 K, 9.6 at 1000 K and 9.7 at 1300 K, and averages 9.4 from 300 to 1000 K. The modes and the stiffness are kept as at 0 K, so a real crystal's coefficient usually rises further when hot.", "At 300 K the coefficient is the mean Grüneisen parameter, 1.11, times the heat capacity, 1.69 J/(K cm³), over three times the bulk modulus, 73.0 GPa by Reuss's bound, all at the volume that zero-point motion gives at 0 K. The first two multiply to the thermal pressure coefficient, by which the pressure rises at fixed volume: 1.88 MPa/K. The full quasi-harmonic approximation, which lets the crystal soften as it swells and here, as a simplification, takes each frequency as a straight line in the strain, gives 8.9 × 10⁻⁶/K, and in insulators tends to overshoot.", "The lowest third of the modes, at 95 cm⁻¹ on average and with 70% of their kinetic energy on In, have a Grüneisen parameter of 0.33, and add 0.9 × 10⁻⁶/K to the mean coefficient. For the middle third (214 cm⁻¹, 76% on S) those are 1.33 and 3.4, and for the highest (305 cm⁻¹, 75% on S) 1.78 and 4.2. In our test, a finer set of wavevectors typically moved such a parameter by under 0.1, but by up to 0.4, and a frequency by up to 6%. Modes with a negative Grüneisen parameter cancel 3% of what the rest adds.", "Zero-point motion changes the static crystal's volume by +0.53%, and warming to 300 K by a further +0.46%, which makes 22.47 Å³ per atom. That takes the bulk modulus from the static crystal's 74.5 GPa to 71.8. The heat capacity at 300 K is 22.7 J/(K·mol of atoms) at constant volume, and 22.9 at constant pressure.", "The calculated modes' frequencies follow, in cm⁻¹ at the volume of 0 K, with each one's Grüneisen parameter under an even pressure in brackets. At q = (1/2, 0, 1/2), which stands for 50.0% of the zone: 50 (0.03), 50 (−0.44), 54 (0.20), 55 (−0.59), 79 (−0.83), 82 (−0.05), 93 (0.52), 96 (0.55), 97 (0.03), 101 (0.50), 124 (1.22), 126 (0.81), 133 (0.81), 142 (0.54), 172 (1.37), 183 (1.08), 184 (0.93), 185 (1.09), 193 (1.24), 212 (0.87), 219 (1.54), 222 (1.40), 224 (1.45), 234 (1.76), 236 (1.27), 239 (1.25), 239 (2.24), 250 (1.23), 260 (1.29), 266 (1.34), 268 (2.21), 273 (1.66), 278 (2.12), 285 (2.15), 297 (1.80), 301 (1.99), 306 (2.15), 310 (2.06), 330 (1.54), 359 (1.60), 367 (1.56), 367 (1.55). At the zone-boundary point q = (0, 0, 1), which stands for 50.0% of the zone: 58 (0.00), 61 (−0.09), 67 (0.72), 76 (−0.01), 83 (−0.91), 84 (0.48), 86 (0.72), 99 (0.64), 102 (0.63), 109 (0.68), 116 (0.93), 142 (0.43), 142 (1.02), 143 (0.91), 166 (0.61), 170 (1.14), 172 (1.39), 184 (1.23), 210 (1.07), 214 (1.42), 220 (1.48), 220 (0.84), 230 (2.35), 234 (1.71), 238 (1.39), 244 (1.02), 246 (2.01), 246 (1.07), 254 (1.34), 261 (1.28), 266 (2.23), 278 (1.08), 280 (2.17), 287 (2.24), 299 (2.25), 311 (1.94), 313 (1.62), 316 (2.10), 327 (1.70), 344 (1.72), 359 (1.59), 365 (1.51). Here q is in the reciprocal axes of the conventional cell.", "In DFT the crystal is stable at the wavevectors that were calculated, near the volume that zero-point motion gives it, and hasn't been tested elsewhere. It is stable throughout the zone in the learned potentials PET-OMAD, PET-MAD and PET-OMat, on structures that the potentials relaxed and DFT didn't. Left out are defects, melting and other changes of phase, and any anharmonicity beyond the modes' shift with strain."], "on_the_method": {"caveats": ["The wavevectors were chosen by the learned potentials PET-OMAD and PET-MAD, which give 8.3 and 8.1 × 10⁻⁶/K for the mean coefficient, on structures that the potentials relaxed and DFT didn't. In our tests such a set typically missed a denser one's mean coefficient by 1%, and one time in ten by 4%.", "For the middle third (214 cm⁻¹, 76% on S) those are 1.33 and 3.4, and for the highest (305 cm⁻¹, 75% on S) 1.78 and 4.2. In our test, a finer set of wavevectors typically moved such a parameter by under 0.1, but by up to 0.4, and a frequency by up to 6%."]}}, "run_times": {"this_calculation": ["The learned potential PET-OMAD, relaxation, and quasi-harmonic phonons in supercells (14-atom unit cell): 47 s on 4 vCPUs (Intel Xeon).", "The learned potential PET-MAD, relaxation, and quasi-harmonic phonons in supercells (14-atom unit cell): 65 s on 4 vCPUs (Intel Xeon).", "The learned potential PET-OMat, relaxation, and quasi-harmonic phonons in supercells (14-atom unit cell): 47 s on 4 vCPUs (Intel Xeon).", "r²SCAN single point, 20 runs (14 atoms, 72 k-points): 7 to 13 s each on 4 vCPUs (AMD EPYC), summing to 3.2 min.", "r²SCAN single point, 42 runs (28 atoms): from 12 s (32 k-points) to 52 s (36 k-points) on 16 vCPUs, summing to 16 min.", "Together these used 4.7 vCPU-hours."]}}